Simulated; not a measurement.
{"series": "Loss of Cl from SbClₙ as a radical, in the gas", "what_changes": "the number of ligands, n", "about": "These values are gathered from the members' own records, and the series may have further members that aren't given here. A pair of members is compared in the methods that have both. The methods disagree on it if two put it in opposite orders, each by more than any stated margin, and it's otherwise too close to tell if one is within that margin. Signs are counted likewise. A percentage is null where the mean size is within the margin. Agreement between methods doesn't show that they're right.", "quantities": [{"quantity": "the reaction's enthalpy at 298 K, in kJ/mol", "methods_and_checks": ["Single points, in Gaussian bases, on PBE0-D3(BJ) structures, with shared vibrational and spin–orbit terms. CCSD(T) is in a triple-zeta basis, with MP2's correction to quadruple zeta. A member may never have been made. The check that follows covers only the members that are marked as within it. On 36 measured main-group bond enthalpies (nearly all to H, halogens or alkyls, and none of them to Ga or In), ωB97M-V is off by a mean of 10 kJ/mol (3.1%), and passes the marks that were set beforehand."], "members": [{"member": "SbCl2", "note": "It's within the check.", "ωB97M-V": 316.4, "PBE0-D3(BJ)": 318.6, "r²SCAN-D4": 320.9, "ωB97M(2)": 313.1, "CCSD(T)": 303.1}, {"member": "SbCl", "note": "It's within the check.", "ωB97M-V": 308.2, "PBE0-D3(BJ)": 310.6, "r²SCAN-D4": 314.3, "ωB97M(2)": 300.1, "CCSD(T)": 287.5}], "agreement": {"margin": 4.0, "all methods": {"on_each_member's_sign": {"agree": 2, "disagree": 0}, "on_each_pair's_order": {"agree": 1, "disagree": 0}}, "PBE0-D3(BJ) against ωB97M-V": {"on_each_member's_sign": {"agree": 2, "disagree": 0}, "on_each_pair's_order": {"agree": 1, "disagree": 0}, "mean_difference": 2.3, "mean_absolute_difference_as_percent_of_the_mean_size": 0.7, "mean_absolute_difference_in_changes_between_members_as_percent_of_their_mean_size": 2.4}, "r²SCAN-D4 against ωB97M-V": {"on_each_member's_sign": {"agree": 2, "disagree": 0}, "on_each_pair's_order": {"agree": 1, "disagree": 0}, "mean_difference": 5.3, "mean_absolute_difference_as_percent_of_the_mean_size": 1.7, "mean_absolute_difference_in_changes_between_members_as_percent_of_their_mean_size": 19.5}, "ωB97M(2) against ωB97M-V": {"on_each_member's_sign": {"agree": 2, "disagree": 0}, "on_each_pair's_order": {"agree": 1, "disagree": 0}, "mean_difference": -5.7, "mean_absolute_difference_as_percent_of_the_mean_size": 1.8, "mean_absolute_difference_in_changes_between_members_as_percent_of_their_mean_size": 58.5}, "CCSD(T) against ωB97M-V": {"on_each_member's_sign": {"agree": 2, "disagree": 0}, "on_each_pair's_order": {"agree": 1, "disagree": 0}, "mean_difference": -17.0, "mean_absolute_difference_as_percent_of_the_mean_size": 5.4, "mean_absolute_difference_in_changes_between_members_as_percent_of_their_mean_size": 90.2}}}, {"quantity": "the length of the bond that breaks, in Å", "methods_and_checks": ["Relaxed in PBE0-D3(BJ), in the DFT code. On 33 measured gas-phase bond lengths, PBE0-D3(BJ) is off by a mean of 0.009 Å (0.5%), and passes the marks that were set beforehand."], "members": [{"member": "SbCl2", "PBE0-D3(BJ)": 2.337}, {"member": "SbCl", "PBE0-D3(BJ)": 2.338}]}]}